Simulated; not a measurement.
{"formula": "Hf3Si2", "space_group": "P4/mbm", "property": "phonon spectrum", "method": {"name": "harmonic phonons by finite displacements in r²SCAN", "program": "The DFT code for the forces and phonopy 4.13 for the interpolation, with our own scripts for the force constants and sums", "known_error": "In our tests on crystals that r²SCAN makes metals without moments, the entropy at 298 K was typically 2% from the measured one and at worst 13% too low (13 crystals), the highest optical frequency at Γ, without any longitudinal shift, typically 4% and at worst 14% (14), and the zone's boundary wasn't tested."}, "notes": ["The force constants are from frozen waves at 6 distinct wavevectors, on a superlattice that is at least 7 Å across.", "The electrons are smeared by 0.15 eV, which weakens any anomaly that comes from the Fermi surface.", "On a superlattice under 10 Å across the displacements may be off by 5% or more, since it has few of the long waves on which they rest.", "The sums over the modes are given whether or not the crystal survives to each temperature, and leave out anharmonicity, thermal expansion and the electrons' part.", "The k-points can move a metal's low modes far: in our tests a denser mesh raised one by half in one metal, and made a large imaginary one real in another.", "An instability that the Fermi surface causes between the calculated wavevectors could be missed, as could a weak one to a uniform strain.", "The Debye temperature is that of a Debye spectrum with the same mean frequency, and can lie far from the usual one, which rests on the sound waves.", "The dispersion's lines are in the reciprocal axes of the conventional cell, and run from Γ up to the wave that doubles the primitive cell. A point with * is interpolated, which is least sure for the lowest branches, and can make a real mode imaginary. On a superlattice under 10 Å across, a low mode with * can be off by half or more, as one was in our test of HfVGe.", "The values leave out spin–orbit coupling."], "values": {"has_imaginary_modes": false, "highest_frequency_cm-1": 418, "optical_frequencies_at_gamma_cm-1": [100, 112, 117, 119, 122, 122, 131, 132, 132, 141, 141, 148, 150, 150, 150, 308, 308, 312, 312, 312, 322, 322, 323, 325, 333, 394, 418], "frequencies_at_zone_boundary_cm-1": {"Z": [68, 92, 101, 106, 106, 118, 118, 125, 125, 126, 128, 133, 133, 139, 144, 145, 145, 156, 298, 298, 315, 326, 326, 328, 328, 332, 332, 342, 400, 400], "X": [69, 69, 75, 75, 105, 105, 115, 115, 122, 122, 135, 135, 143, 143, 144, 144, 149, 149, 308, 308, 312, 312, 319, 319, 321, 321, 328, 328, 410, 410], "A": [72, 72, 122, 122, 122, 122, 122, 122, 125, 125, 130, 130, 131, 131, 132, 132, 157, 157, 302, 302, 316, 316, 324, 324, 330, 330, 336, 336, 401, 401], "R": [81, 81, 106, 106, 122, 122, 125, 125, 128, 128, 131, 131, 136, 136, 140, 140, 148, 148, 303, 303, 313, 313, 327, 327, 328, 328, 338, 338, 399, 399], "M": [93, 93, 95, 95, 96, 96, 111, 111, 125, 125, 134, 134, 136, 136, 142, 142, 147, 147, 309, 309, 311, 311, 317, 317, 322, 322, 327, 327, 404, 404]}, "dispersion_cm-1": {"(ζ, 0, 0)": {"ζ = 0": [0, 0, 0, 100, 112, 117, 119, 122, 122, 131, 132, 132, 141, 141, 148, 150, 150, 150, 308, 308, 312, 312, 312, 322, 322, 323, 325, 333, 394, 418], "ζ = 1/4*": [36, 40, 60, 97, 97, 113, 117, 121, 124, 128, 130, 137, 138, 144, 148, 148, 149, 150, 309, 310, 310, 310, 316, 320, 320, 324, 324, 332, 400, 416], "ζ = 1/2": [69, 69, 75, 75, 105, 105, 115, 115, 122, 122, 135, 135, 143, 143, 144, 144, 149, 149, 308, 308, 312, 312, 319, 319, 321, 321, 328, 328, 410, 410]}, "(ζ, ζ, 0)": {"ζ = 0": [0, 0, 0, 100, 112, 117, 119, 122, 122, 131, 132, 132, 141, 141, 148, 150, 150, 150, 308, 308, 312, 312, 312, 322, 322, 323, 325, 333, 394, 418], "ζ = 1/4*": [55, 56, 79, 98, 100, 102, 114, 119, 123, 125, 132, 137, 140, 141, 144, 148, 148, 150, 308, 310, 311, 311, 316, 318, 321, 322, 325, 331, 402, 413], "ζ = 1/2": [93, 93, 95, 95, 96, 96, 111, 111, 125, 125, 134, 134, 136, 136, 142, 142, 147, 147, 309, 309, 311, 311, 317, 317, 322, 322, 327, 327, 404, 404]}, "(0, 0, ζ)": {"ζ = 0": [0, 0, 0, 100, 112, 117, 119, 122, 122, 131, 132, 132, 141, 141, 148, 150, 150, 150, 308, 308, 312, 312, 312, 322, 322, 323, 325, 333, 394, 418], "ζ = 1/4*": [75, 75, 84, 90, 109, 109, 121, 125, 126, 130, 133, 133, 134, 138, 142, 142, 147, 147, 304, 304, 318, 318, 319, 325, 325, 328, 328, 333, 397, 409], "ζ = 1/2": [68, 92, 101, 106, 106, 118, 118, 125, 125, 126, 128, 133, 133, 139, 144, 145, 145, 156, 298, 298, 315, 326, 326, 328, 328, 332, 332, 342, 400, 400]}}, "density_of_states": {"bin_width_cm-1": 25, "percent_of_modes": [0, 1, 3, 7, 19, 29, 2, 0, 0, 0, 0, 0, 21, 12, 0, 1, 5]}, "mean_frequency_cm-1": 206, "mean_frequency_by_element_cm-1": {"Hf": 127, "Si": 325}, "debye_temperature_of_the_mean_frequency_K": 395, "widest_gap_cm-1": 141, "branch_groups": [{"branches": 18, "range_cm-1": [0, 157], "kinetic_energy_percent": {"Hf": 97}}, {"branches": 10, "range_cm-1": [298, 342], "kinetic_energy_percent": {"Si": 95}}, {"branches": 2, "range_cm-1": [394, 418], "kinetic_energy_percent": {"Si": 98}}], "zero_point_energy_meV_per_atom": 38.3, "vibrational_free_energy_meV_per_atom": {"50 K": 38, "100 K": 35, "200 K": 19, "298 K": -8, "600 K": -130, "1000 K": -350}, "vibrational_entropy_J_per_K_mol_atoms": {"50 K": 2.6, "100 K": 9.4, "200 K": 21.3, "298 K": 29.9, "600 K": 46.5, "1000 K": 59.0}, "isochoric_heat_capacity_J_per_K_mol_atoms": {"50 K": 6.2, "100 K": 13.6, "200 K": 20.3, "298 K": 22.6, "600 K": 24.3, "1000 K": 24.7}, "isochoric_specific_heat_at_298_K_J_per_g_K": 0.191, "mean_on_site_force_constant_N_per_m": {"Hf": 187, "Si": 180}, "rms_displacement_along_one_axis_at_298_K_Å": {"Hf": 0.058, "Si": 0.063}, "rms_displacement_along_one_axis_at_0_K_Å": {"Hf": 0.029, "Si": 0.045}, "rms_displacement_by_axis_at_298_K_Å": {"Hf": {"c": 0.061, "perpendicular to c": 0.057}, "Si": {"c": 0.065, "perpendicular to c": 0.061}}}, "structure": {"cell": {"a": 7.001, "c": 3.659}, "sites": [["Hf", "2a", 0, 0, 0], ["Hf", "4h", 0.1731, 0.6731, 0.5], ["Si", "4g", 0.3765, 0.8765, 0]], "relaxed_in": "r²SCAN", "starting_structure": "a calculated one from the Materials Project"}, "ground_state": {"method": "r²SCAN", "program": "dft", "energy_above_hull_meV_per_atom": 0, "magnetic_order": "none"}, "notes_on_the_results": {"notes": ["The zone's boundary is listed only where a wave doubles the cell. The softest mode there has 100% of its kinetic energy on Hf, and moves the atoms mostly along c. Hf moves furthest."]}, "run_times": {"this_property": ["r²SCAN single point (10 atoms, 384 k-points): 17 s on 4 vCPUs (AMD EPYC).", "r²SCAN single point, 24 runs: from 34 s (10 atoms, 384 k-points) to 2.5 min (20 atoms, 192 k-points) on 16 vCPUs, summing to 37 min.", "phonopy, phonon spectrum and thermal properties from given force constants (10 atoms): 2 s on 4 vCPUs (AMD EPYC).", "phonopy, phonon density of states from given force constants (10 atoms): 1 s on 4 vCPUs (AMD EPYC).", "phonopy, phonon dispersion from given force constants (10 atoms): 1 s on 4 vCPUs (AMD EPYC).", "Together these used 9.9 vCPU-hours."]}}